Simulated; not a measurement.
{"formula": "CaMo2O7", "space_group": "P2_1", "property": "band gap", "method": {"name": "HSE06, without phonons or spin–orbit coupling, but for the values that name the coupling", "program": "dft"}, "notes": ["HSE06's band edges were sought on its k-mesh, at points where the ground state's bands lie at or near their edges, and where its own levels pointed to a narrower gap. So a place that symmetry doesn't fix is usually taken from those bands, and is only rough.", "Coordinates of k are in the reciprocal axes of the conventional cell."], "values": {"band_gap_eV": 5.1, "gap_type": "indirect, but nearly direct", "valence_top_at": "zone-boundary point k = (0.5, 0, 0)", "conduction_bottom_at": "near k = (0.06, 0, 0.28)", "least_direct_gap_eV": 5.12, "least_direct_gap_at": "near k = (0.03, 0, 0.26)", "band_gap_with_spin_orbit_eV": 5.08}, "structure": {"cell": {"a": 6.99, "b": 7.333, "c": 7.359, "beta": 100.93}, "sites": [["Ca", "2a", 0.1264, 0, 0.0391], ["Mo", "2a", 0.2429, 0.1082, 0.5648], ["Mo", "2a", 0.3541, 0.5095, 0.0878], ["O", "2a", 0.1019, 0.0457, 0.7267], ["O", "2a", 0.1699, 0.9959, 0.3533], ["O", "2a", 0.1865, 0.6843, 0.012], ["O", "2a", 0.2056, 0.3163, 0.0663], ["O", "2a", 0.2274, 0.3369, 0.5315], ["O", "2a", 0.4765, 0.9905, 0.0546], ["O", "2a", 0.4925, 0.548, 0.3247]], "relaxed_in": "r²SCAN", "starting_structure": "a calculated one from the Alexandria database"}, "ground_state": {"method": "r²SCAN", "program": "dft", "energy_above_hull_meV_per_atom": 98, "band_gap_eV": 4.0, "magnetic_order": "none"}, "notes_on_the_results": {"notes": ["The gap with spin–orbit coupling is HSE06's, less the 0.02 eV that the coupling takes from the gap in r²SCAN on this structure."], "on_the_method": {"known_error": "In our tests on 35 oxides of early transition metals to which it gave over 4 eV, HSE06's gap was always wider than the measured one, mostly an edge of absorption, by 1.0 eV on average."}}, "run_times": {"this_property": ["HSE06 single point with band energies (20 atoms, 16 k-points, bands at 3 k-points): 29 s on 16 vCPUs (AMD EPYC).", "r²SCAN+SOC single point with band energies (20 atoms, 24 k-points, with a search for the band edges over many further k-points): 63 s on 16 vCPUs (AMD EPYC).", "Together these used 25 vCPU-minutes.", "Of these, the runs added for a study of the band edges with spin–orbit coupling (methods run: r²SCAN+SOC) used 17 vCPU-minutes.", "A calculation may also rest on runs that weren't added for it."]}}